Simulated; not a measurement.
{"series": "Reductive elimination of H–I from MH2I, in the gas", "what_changes": "the central atom, M", "about": "These values are gathered from the members' own records, and the series may have further members that aren't given here. A pair of members is compared in the methods that have both. The methods disagree on it if two put it in opposite orders, each by more than any stated margin, and it's otherwise too close to tell if one is within that margin. Signs are counted likewise. A percentage is null where the mean size is within the margin. Agreement between methods doesn't show that they're right.", "quantities": [{"quantity": "the reaction's enthalpy at 298 K, in kJ/mol", "methods_and_checks": ["Single points, in Gaussian bases, on PBE0-D3(BJ) structures, with shared vibrational and spin–orbit terms. CCSD(T) is in a triple-zeta basis, with MP2's correction to quadruple zeta. A member may never have been made. The check that follows covers only the members that are marked as within it. On 16 measured enthalpies of reductive elimination (of H2, CH4, SiH4 or a halogen, mostly from groups 13 and 14), ωB97M-V is off by a mean of 11 kJ/mol (3.7%), and passes the marks that were set beforehand."], "members": [{"member": "BH2I", "note": "The DFT code warned of BH in r²SCAN-D4 (unstable start), so that method's value is less sure.", "ωB97M-V": 410.7, "PBE0-D3(BJ)": 436.7, "r²SCAN-D4": 436.8, "ωB97M(2)": 418.7, "CCSD(T)": 397.8}, {"member": "AlH2I", "ωB97M-V": 256.1, "PBE0-D3(BJ)": 268.3, "r²SCAN-D4": 283.8, "ωB97M(2)": 260.9, "CCSD(T)": 258.5}, {"member": "GaH2I", "ωB97M-V": 185.6, "PBE0-D3(BJ)": 198.9, "r²SCAN-D4": 209.8, "ωB97M(2)": 195.8, "CCSD(T)": 185.9}, {"member": "InH2I", "ωB97M-V": 152.0, "PBE0-D3(BJ)": 154.5, "r²SCAN-D4": 161.2, "ωB97M(2)": 152.7, "CCSD(T)": 138.3}, {"member": "PH2I", "note": "In ωB97M-V, the saddle is a mixture of spins (⟨S²⟩ is 1.00, against 0.00 for a pure singlet), and its energy isn't corrected for that. Its own record has more doubts.", "ωB97M-V": 245.8, "PBE0-D3(BJ)": 242.0, "r²SCAN-D4": 234.7, "ωB97M(2)": 240.2, "CCSD(T)": 229.9}, {"member": "AsH2I", "note": "In ωB97M-V, the saddle is a mixture of spins (⟨S²⟩ is 1.01, against 0.00 for a pure singlet), and its energy isn't corrected for that. Its own record has more doubts.", "ωB97M-V": 192.9, "PBE0-D3(BJ)": 203.9, "r²SCAN-D4": 199.2, "ωB97M(2)": 200.6, "CCSD(T)": 190.6}, {"member": "SbH2I", "ωB97M-V": 169.9, "PBE0-D3(BJ)": 179.2, "r²SCAN-D4": 172.4, "ωB97M(2)": 176.1, "CCSD(T)": 166.5}, {"member": "BiH2I", "note": "BiH has a degenerate ground state, whose spin–orbit lowering (about 30 kJ/mol to first order) is treated only roughly, and may be missed in part or wholly. Every method shares that error. Its own record has more doubts.", "ωB97M-V": 102.6, "PBE0-D3(BJ)": 113.8, "r²SCAN-D4": 106.3, "ωB97M(2)": 107.0, "CCSD(T)": 101.2}], "agreement": {"margin": 4.0, "all methods": {"on_each_member's_sign": {"agree": 8, "disagree": 0}, "on_each_pair's_order": {"agree": 27, "disagree": 1}}, "PBE0-D3(BJ) against ωB97M-V": {"on_each_member's_sign": {"agree": 8, "disagree": 0}, "on_each_pair's_order": {"agree": 28, "disagree": 0}, "mean_difference": 10.2, "mean_absolute_difference_as_percent_of_the_mean_size": 5.2, "mean_absolute_difference_in_changes_between_members_as_percent_of_their_mean_size": 9.3}, "r²SCAN-D4 against ωB97M-V": {"on_each_member's_sign": {"agree": 8, "disagree": 0}, "on_each_pair's_order": {"agree": 27, "disagree": 1}, "mean_difference": 11.1, "mean_absolute_difference_as_percent_of_the_mean_size": 6.5, "mean_absolute_difference_in_changes_between_members_as_percent_of_their_mean_size": 15.6}, "ωB97M(2) against ωB97M-V": {"on_each_member's_sign": {"agree": 8, "disagree": 0}, "on_each_pair's_order": {"agree": 28, "disagree": 0}, "mean_difference": 4.55, "mean_absolute_difference_as_percent_of_the_mean_size": 2.8, "mean_absolute_difference_in_changes_between_members_as_percent_of_their_mean_size": 5.4}, "CCSD(T) against ωB97M-V": {"on_each_member's_sign": {"agree": 8, "disagree": 0}, "on_each_pair's_order": {"agree": 28, "disagree": 0}, "mean_difference": -5.86, "mean_absolute_difference_as_percent_of_the_mean_size": 3.0, "mean_absolute_difference_in_changes_between_members_as_percent_of_their_mean_size": 8.0}}}, {"quantity": "the saddle point's enthalpy over the separate reactants at 298 K, in kJ/mol", "methods_and_checks": ["Single points, in Gaussian bases, on PBE0-D3(BJ) structures, with shared vibrational and spin–orbit terms. CCSD(T) is in a triple-zeta basis, with MP2's correction to quadruple zeta. A member may never have been made. The check that follows covers only the members that are marked as within it. A check on 9 measured activation energies (of β-hydride elimination from alkyls of B, Al and Ga, and of the decay of SiH4, Si2H6 and GeH4) missed its marks, as only 5 gave a saddle in PBE0. With ωB97M-V added for such saddles, 9 of the same cases give one, and ωB97M-V is off by a mean of 10 kJ/mol (6.3%), and most on Si2H6, whose saddle lies under its products. Its changes between like molecules are 83% off, and too few are clear for a verdict."], "members": [{"member": "BH2I", "note": "In enthalpy the saddle lies below the separate products, so parting those takes more than this barrier. The DFT code warned of BH in r²SCAN-D4 (unstable start), so that method's value is less sure.", "ωB97M-V": 402.6, "PBE0-D3(BJ)": 415.1, "r²SCAN-D4": 415.2, "ωB97M(2)": 412.3, "CCSD(T)": 393.4}, {"member": "AlH2I", "note": "PBE0-D3(BJ) gave no saddle here that could be followed down to both sides, so for this barrier the structures and vibrations of the saddle and the reactants are ωB97M-V's.", "ωB97M-V": 259.5, "PBE0-D3(BJ)": 236.3, "r²SCAN-D4": 235.1, "ωB97M(2)": 264.5, "CCSD(T)": 252.3}, {"member": "GaH2I", "ωB97M-V": 202.9, "PBE0-D3(BJ)": 182.1, "r²SCAN-D4": 177.1, "ωB97M(2)": 208.7, "CCSD(T)": 192.4}, {"member": "InH2I", "ωB97M-V": 183.9, "PBE0-D3(BJ)": 156.0, "r²SCAN-D4": 148.3, "ωB97M(2)": 183.4, "CCSD(T)": 165.1}, {"member": "PH2I", "note": "The saddle is a singlet, and leads to products of that spin or to their complex. Reaching the triplet product needs a change of spin, and a saddle in that spin may lie lower. In ωB97M-V, the saddle is a mixture of spins (⟨S²⟩ is 1.00, against 0.00 for a pure singlet), and its energy isn't corrected for that. Its own record has more doubts.", "ωB97M-V": 282.4, "PBE0-D3(BJ)": 269.1, "r²SCAN-D4": 258.4, "ωB97M(2)": 283.8}, {"member": "AsH2I", "note": "PBE0-D3(BJ) gave no saddle here that could be followed down to both sides, so for this barrier the structures and vibrations of the saddle and the reactants are ωB97M-V's. The saddle is a singlet, and leads to products of that spin or to their complex. Reaching the triplet product needs a change of spin, and a saddle in that spin may lie lower. In ωB97M-V, the saddle is a mixture of spins (⟨S²⟩ is 1.01, against 0.00 for a pure singlet), and its energy isn't corrected for that. Its own record has more doubts.", "ωB97M-V": 215.9, "PBE0-D3(BJ)": 208.3, "r²SCAN-D4": 198.0, "ωB97M(2)": 229.0}, {"member": "BiH2I", "note": "PBE0-D3(BJ) gave no saddle here that could be followed down to both sides, so for this barrier the structures and vibrations of the saddle and the reactants are ωB97M-V's. The saddle is a singlet, and leads to products of that spin or to their complex. Reaching the triplet product needs a change of spin, and a saddle in that spin may lie lower. BiH has a degenerate ground state, whose spin–orbit lowering (about 30 kJ/mol to first order) is treated only roughly, and may be missed in part or wholly. Every method shares that error. In ωB97M-V, the saddle is a mixture of spins (⟨S²⟩ is 0.63, against 0.00 for a pure singlet), and its energy isn't corrected for that.", "ωB97M-V": 130.1, "PBE0-D3(BJ)": 126.1, "r²SCAN-D4": 119.4, "ωB97M(2)": 139.2, "CCSD(T)": 137.6}], "agreement": {"margin": 4.0, "all methods": {"on_each_member's_sign": {"agree": 7, "disagree": 0}, "on_each_pair's_order": {"agree": 21, "disagree": 0}}, "PBE0-D3(BJ) against ωB97M-V": {"on_each_member's_sign": {"agree": 7, "disagree": 0}, "on_each_pair's_order": {"agree": 21, "disagree": 0}, "mean_difference": -12.0, "mean_absolute_difference_as_percent_of_the_mean_size": 6.5, "mean_absolute_difference_in_changes_between_members_as_percent_of_their_mean_size": 16.1}, "r²SCAN-D4 against ωB97M-V": {"on_each_member's_sign": {"agree": 7, "disagree": 0}, "on_each_pair's_order": {"agree": 21, "disagree": 0}, "mean_difference": -18.0, "mean_absolute_difference_as_percent_of_the_mean_size": 9.0, "mean_absolute_difference_in_changes_between_members_as_percent_of_their_mean_size": 16.9}, "ωB97M(2) against ωB97M-V": {"on_each_member's_sign": {"agree": 7, "disagree": 0}, "on_each_pair's_order": {"agree": 21, "disagree": 0}, "mean_difference": 6.23, "mean_absolute_difference_as_percent_of_the_mean_size": 2.7, "mean_absolute_difference_in_changes_between_members_as_percent_of_their_mean_size": 5.7}, "CCSD(T) against ωB97M-V": {"on_each_member's_sign": {"agree": 5, "disagree": 0}, "on_each_pair's_order": {"agree": 10, "disagree": 0}, "mean_difference": -7.64, "mean_absolute_difference_as_percent_of_the_mean_size": 4.5, "mean_absolute_difference_in_changes_between_members_as_percent_of_their_mean_size": 9.0}}}]}